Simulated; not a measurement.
{"material": "Hf0.5Zr0.5O2 with Si on 6.25% of the cation sites, stress-free", "series": ["Hf0.5Zr0.5O2 with n Si on cation sites, in a cell of 32 formula units, stress-free: the number n changes", "Fluorite oxides with 2 Si on cation sites, in a cell of 32 formula units, stress-free: the host changes", "Hf0.5Zr0.5O2 with 2 X on cation sites, in a cell of 32 formula units, stress-free: the element X changes"], "method": "Plane-wave PAW DFT in our DFT code, with static nuclei, in a neutral periodic cell of 32 formula units, Hf15Zr15Si2O64. Structures were searched with the learned potential PET-MAD, which also proposed the steps, and relaxed on r²SCAN+rVV10's forces at the k-point (¼, ¼, ¼). Values in r²SCAN, PBEsol and LDA are each relaxed again in that functional, on its own lattice, and HSE06's are single points on the r²SCAN+rVV10 structures. Energies, gaps and charges are taken on four k-points that include Γ, after a search for lower electronic states, which also tries spin in the main method, and in the others if the gap is narrow. A gap is between the last filled and the first empty level there, a defect's included. The smooth cutoff is centred at 570 eV, or 510 eV in HSE06. The cell's edges are free and its angles held, but for the monoclinic phase's own. The polar phase's long axis is a, its polar and spacer layers alternate along b, and its polar axis is c. Space groups are those of the pure oxides. Each phase was tested for a plateau by relaxing its atoms further, towards 0.001 eV/Å, and then its cell if they moved, and any fall of over 0.5 meV per formula unit was kept. The cations are in one fixed quasi-random arrangement. Coordinations are Hoppe's effective ones, with their weighted bond lengths. The search for the tetragonal phase leans against forms in which Hf and Zr lose their eighth bond, and of two searches for a sevenfold phase, one that keeps it whole is preferred to one that half collapses. Two cells' levels are lined up by the mean electrostatic potential at their O atoms. There is no vibrational, surface or interface energy.", "known_errors": ["The checks against measurements give mean differences, for r²SCAN+rVV10 unless another method is named. Our marks were set beforehand. A value's is in brackets, and changes between compositions or stresses have to be within 50% of their size, with 80% going the right way.", "The polar phase's lattice constants, against measured ones of HfO2 with Ce, Y or Zr and of ZrO2: 0.6% off on 16 values (mark 1%). This met our marks.", "The HSE06 gap, against a film of Hf0.5Zr0.5O2: 6% too high on 1 value (mark 10%). This met our marks.", "The tetragonal phase's energy over the monoclinic's at 0 K, against the heats of that change in hot HfO2 and ZrO2: 28% too high on 2 values (mark 30%); the change is 98% off. This missed our marks.", "Whether the dopants with which one lab found a high remanent polarisation (Y, La, Sr, Ba, Nd, Sm and Er) favour polar over monoclinic HfO2, at 6.25%, more than those with a low one (Al, Ga, In, Mg, Co and Ni): 42 of 42 pairs go the right way. This met our marks. The order within either group wasn't tested.", "Which way HfO2's phases move with more Y, Sr, Ba, Mg or Ce, against experiment: 5 of 6 go the right way. This met our marks. The wrong one is Mg's.", "Other dopants weren't checked, nor the effects of vacancies or strain.", "VASP's r²SCAN+rVV10 differs by 6% on 23 energies (of 36 meV per formula unit on average).", "In undoped crystals, on 33 energies (of 47 meV per formula unit on average), the differences from the RPA are 6% for r²SCAN+rVV10, 33% for r²SCAN, 13% for PBEsol, 35% for LDA and 50% for HSE06.", "A doped cell's stress-free phases are searched twice, the second time harder. So a lower form may remain.", "Another quasi-random arrangement of the dopants changed 84 energies between phases by 24% on average, and 28 meV per formula unit at most."], "doubts": ["Some of these results are doubtful; see the notes after them."], "energy_over_the_polar_phase_meV_per_formula_unit": {"monoclinic (P2₁/c)": {"r²SCAN+rVV10": -35.8, "r²SCAN": -49.4, "PBEsol": -50.5, "LDA": -41.1, "HSE06": -60.5, "methods_agree_on_the_sign": "yes"}, "antipolar orthorhombic (Pbca)": {"r²SCAN+rVV10": 15.0, "r²SCAN": 25.3, "PBEsol": 14.7, "LDA": 7.0, "HSE06": 30.0, "methods_agree_on_the_sign": "yes"}, "tetragonal (P4₂/nmc)": {"r²SCAN+rVV10": -24.9, "r²SCAN": -19.6, "PBEsol": -18.3, "LDA": -28.9, "HSE06": -19.6, "methods_agree_on_the_sign": "yes"}}, "lowest_of_these": {"r²SCAN+rVV10": "monoclinic", "r²SCAN": "monoclinic", "PBEsol": "monoclinic", "LDA": "monoclinic", "HSE06": "monoclinic"}, "r²SCAN+rVV10_over_the_polar_phase_in_two_other_quasi_random_arrangements_searched_once_meV_per_formula_unit": [{"monoclinic": -21.3, "antipolar": 24.3, "tetragonal": 39.4}, {"monoclinic": -29.5, "antipolar": 27.4, "tetragonal": -30.5}], "changes": {"from": "Hf0.5Zr0.5O2, stress-free", "the monoclinic (P2₁/c) phase's energy over the polar phase's, in meV per formula unit": {"r²SCAN+rVV10": 3.1, "r²SCAN": 6.3, "PBEsol": 5.9, "LDA": 3.1, "HSE06": 5.1, "methods_agree_on_the_sign": "yes"}, "the antipolar orthorhombic (Pbca) phase's energy over the polar phase's, in meV per formula unit": {"r²SCAN+rVV10": 31.8, "r²SCAN": 38.3, "PBEsol": 28.7, "LDA": 22.9, "HSE06": 40.5, "methods_agree_on_the_sign": "yes"}, "the tetragonal (P4₂/nmc) phase's energy over the polar phase's, in meV per formula unit": {"r²SCAN+rVV10": -78.8, "r²SCAN": -76.0, "PBEsol": -68.8, "LDA": -68.1, "HSE06": -73.8, "methods_agree_on_the_sign": "yes"}, "the polar phase's gap, in eV": {"r²SCAN+rVV10": -0.09, "r²SCAN": -0.06, "PBEsol": -0.07, "LDA": -0.1, "HSE06": -0.09, "methods_agree_on_the_sign": "yes"}, "the polar phase's last filled and first empty levels, in eV": {"HSE06": [0.03, -0.05]}}, "phases": {"polar orthorhombic (Pca2₁)": {"search": "PET-MAD relaxed 75 starts, of which 74 kept this phase, and r²SCAN+rVV10 refined 5.", "r²SCAN+rVV10": {"a_b_c_A": [5.294, 5.023, 5.042], "volume_per_cation_site_A3": 33.52, "by_element": {"Si": {"coordination": 4.9, "bond_A": 1.738, "bader_charge_e": 3.3}, "Hf": {"coordination": 6.3, "bond_A": 2.115, "bader_charge_e": 2.73}, "Zr": {"coordination": 6.5, "bond_A": 2.133, "bader_charge_e": 2.69}, "O": {"coordination": 3.0, "bond_A": 2.078, "bader_charge_e": -1.37}}, "mean_anion_shifts_from_fluorite_A": {"tetragonal_along_a": 0.391, "polar_along_c": 0.218, "antipolar_along_c": 0.244}, "rms_shift_from_the_pure_phase_A": 0.23}, "r²SCAN": {"a_b_c_A": [5.32, 5.034, 5.057]}, "PBEsol": {"a_b_c_A": [5.283, 5.018, 5.035]}, "LDA": {"a_b_c_A": [5.227, 4.979, 4.993]}, "gap_eV": {"r²SCAN+rVV10": 4.49, "r²SCAN": 4.52, "PBEsol": 3.96, "LDA": 3.95, "HSE06": 5.63}}, "monoclinic (P2₁/c)": {"search": "PET-MAD relaxed 75 starts, of which 75 kept this phase, and r²SCAN+rVV10 refined 7.", "r²SCAN+rVV10": {"a_b_c_A": [5.347, 5.124, 5.111], "angles_deg": [90.0, 90.0, 99.5], "volume_per_cation_site_A3": 34.53, "by_element": {"Si": {"coordination": 4.4, "bond_A": 1.72, "bader_charge_e": 3.29}, "Hf": {"coordination": 6.5, "bond_A": 2.116, "bader_charge_e": 2.72}, "Zr": {"coordination": 6.5, "bond_A": 2.128, "bader_charge_e": 2.68}, "O": {"coordination": 3.1, "bond_A": 2.076, "bader_charge_e": -1.37}}}, "r²SCAN": {"a_b_c_A": [5.362, 5.139, 5.125], "angles_deg": [90.0, 90.0, 99.6]}, "PBEsol": {"a_b_c_A": [5.33, 5.117, 5.121], "angles_deg": [90.0, 90.0, 99.8]}, "LDA": {"a_b_c_A": [5.279, 5.073, 5.081], "angles_deg": [90.0, 90.0, 99.8]}, "gap_eV": {"r²SCAN+rVV10": 4.47, "r²SCAN": 4.47, "PBEsol": 3.84, "LDA": 3.77, "HSE06": 5.59}, "last_filled_and_first_empty_levels'_shifts_from_the_polar_phase_eV": {"HSE06": [-0.03, -0.07]}}, "antipolar orthorhombic (Pbca)": {"search": "PET-MAD relaxed 51 starts, of which 51 kept this phase, and r²SCAN+rVV10 refined 4.", "r²SCAN+rVV10": {"a_b_c_A": [5.198, 4.995, 5.062], "volume_per_cation_site_A3": 32.86, "by_element": {"Si": {"coordination": 4.6, "bond_A": 1.762, "bader_charge_e": 3.27}, "Hf": {"coordination": 6.8, "bond_A": 2.131, "bader_charge_e": 2.73}, "Zr": {"coordination": 6.8, "bond_A": 2.143, "bader_charge_e": 2.69}, "O": {"coordination": 3.2, "bond_A": 2.092, "bader_charge_e": -1.37}}}, "r²SCAN": {"a_b_c_A": [5.207, 5.009, 5.078]}, "PBEsol": {"a_b_c_A": [5.193, 4.99, 5.055]}, "LDA": {"a_b_c_A": [5.154, 4.951, 5.01]}, "gap_eV": {"r²SCAN+rVV10": 4.15, "r²SCAN": 4.16, "PBEsol": 3.61, "LDA": 3.6, "HSE06": 5.29}, "last_filled_and_first_empty_levels'_shifts_from_the_polar_phase_eV": {"HSE06": [0.11, -0.24]}}, "tetragonal (P4₂/nmc)": {"search": "PET-MAD relaxed 67 starts, of which 67 kept this phase, and r²SCAN+rVV10 refined 7.", "r²SCAN+rVV10": {"a_b_c_A": [5.2, 5.059, 5.041], "volume_per_cation_site_A3": 33.15, "by_element": {"Si": {"coordination": 4.0, "bond_A": 1.674, "bader_charge_e": 3.31}, "Hf": {"coordination": 6.4, "bond_A": 2.126, "bader_charge_e": 2.74}, "Zr": {"coordination": 6.5, "bond_A": 2.137, "bader_charge_e": 2.7}, "O": {"coordination": 3.0, "bond_A": 2.072, "bader_charge_e": -1.38}}, "rms_shift_from_the_pure_phase_A": 0.26, "share_of_Hf_and_Zr_with_eight_bonds_of_those_that_vacancies_allow": 0.67}, "r²SCAN": {"a_b_c_A": [5.222, 5.07, 5.052]}, "PBEsol": {"a_b_c_A": [5.186, 5.054, 5.035]}, "LDA": {"a_b_c_A": [5.123, 5.012, 4.998]}, "gap_eV": {"r²SCAN+rVV10": 4.66, "r²SCAN": 4.68, "PBEsol": 4.12, "LDA": 4.12, "HSE06": 5.83}, "last_filled_and_first_empty_levels'_shifts_from_the_polar_phase_eV": {"HSE06": [-0.09, 0.1]}}, "non-polar orthorhombic (Pbcn)": {"search": "PET-MAD relaxed 51 starts, of which 45 kept this phase, and r²SCAN+rVV10 refined 2.", "not_found": "In r²SCAN+rVV10 it relaxed to a structure nearer to the tetragonal phase. It ended 0.26 Å rms from the pure tetragonal phase, with 0 atoms over 0.7 Å from its sites, and 8% of the way to the antipolar phase. That end lies at -25.0 meV per formula unit from the polar phase."}}, "r²SCAN+rVV10_structure_of_the_polar_phase": {"cell_A": [[10.588, 0.0, 0.0], [0.0, 10.046, 0.0], [0.0, 0.0, 10.084]], "fractional_positions": {"Si": "0.0501 0.9581 0.9782; 0.2150 0.4968 0.2641", "Hf": "0.0130 0.0134 0.5052; 0.9795 0.2369 0.7617; 0.0084 0.5046 0.4957; 0.9876 0.7662 0.2638; 0.2612 0.2438 0.5024; 0.2583 0.7327 0.4796; 0.4858 0.2557 0.2541; 0.4775 0.2447 0.7534; 0.5283 0.5114 0.9949; 0.5167 0.5022 0.5007; 0.4874 0.7468 0.2487; 0.7253 0.0090 0.7530; 0.7648 0.2447 0.0044; 0.7658 0.2405 0.5025; 0.7740 0.7516 0.0031", "Zr": "0.9843 0.2359 0.2438; 0.0222 0.5081 0.0100; 0.9843 0.7405 0.7445; 0.2367 0.0142 0.2445; 0.2375 0.0015 0.7494; 0.2675 0.2624 0.0180; 0.2272 0.5071 0.7401; 0.2770 0.7265 0.9991; 0.5035 0.0068 0.0023; 0.5114 0.0105 0.4965; 0.4798 0.7387 0.7381; 0.7341 0.0181 0.2417; 0.7416 0.5106 0.2544; 0.7378 0.5110 0.7498; 0.7565 0.7492 0.5023", "O": "0.1444 0.1558 0.1354; 0.1133 0.1413 0.3835; 0.1361 0.1436 0.6365; 0.0724 0.0960 0.8900; 0.0795 0.4099 0.1894; 0.1852 0.4104 0.4163; 0.0657 0.4017 0.6656; 0.1749 0.3949 0.9100; 0.1839 0.6043 0.1271; 0.1063 0.6258 0.3580; 0.1296 0.6436 0.6143; 0.1142 0.6401 0.8762; 0.0680 0.9131 0.1372; 0.1561 0.8851 0.3888; 0.0703 0.9037 0.6668; 0.1809 0.8896 0.9184; 0.3894 0.1252 0.1318; 0.3583 0.1076 0.3788; 0.3842 0.1067 0.6290; 0.3400 0.1205 0.8816; 0.3164 0.3768 0.1911; 0.4312 0.3377 0.4349; 0.3166 0.3441 0.6743; 0.4347 0.3471 0.9328; 0.4246 0.6387 0.0994; 0.3392 0.5999 0.3407; 0.3790 0.6060 0.6041; 0.3665 0.6001 0.8609; 0.3250 0.8584 0.1579; 0.4180 0.8419 0.4173; 0.3129 0.8412 0.6567; 0.4240 0.8532 0.9014; 0.6311 0.1528 0.1231; 0.6121 0.1484 0.3732; 0.6322 0.1451 0.6243; 0.5914 0.1334 0.8725; 0.5733 0.4135 0.1766; 0.6811 0.4071 0.4276; 0.5656 0.4093 0.6792; 0.6864 0.4092 0.9224; 0.6611 0.6418 0.1237; 0.6042 0.6418 0.3745; 0.6325 0.6393 0.6221; 0.6160 0.6508 0.8717; 0.5702 0.9097 0.1729; 0.6736 0.9096 0.4207; 0.5676 0.9031 0.6659; 0.6810 0.9119 0.9316; 0.8784 0.1140 0.1220; 0.8639 0.1077 0.3747; 0.8847 0.1060 0.6238; 0.8322 0.1353 0.8577; 0.8311 0.3585 0.1676; 0.9264 0.3441 0.4195; 0.8206 0.3446 0.6728; 0.9361 0.3465 0.9294; 0.9166 0.6313 0.1273; 0.8604 0.6190 0.3767; 0.8841 0.6066 0.6238; 0.8656 0.6162 0.8781; 0.8217 0.8489 0.1828; 0.9228 0.8503 0.4342; 0.8148 0.8416 0.6822; 0.9370 0.8635 0.9215"}}, "notes_on_the_results": {"doubts": ["The cell that is listed as tetragonal is so only on average. It has distorted with the cell's own period, and only 67% of the Hf and Zr that could have eight bonds keep them. An undistorted tetragonal phase would lie higher."]}, "run_times": ["one phase's search with PET-MAD, and its r²SCAN+rVV10 relaxations in our DFT code, 15 runs (96 atoms): 204 to 823 s each on 4 vCPUs (AMD EPYC).", "one phase's search with PET-MAD, and its r²SCAN+rVV10 relaxations in our DFT code, 5 runs (96 atoms): 282 to 672 s each on 8 vCPUs (AMD EPYC).", "tighter r²SCAN+rVV10 relaxations of the phases in our DFT code, 12 runs (96 atoms): 85 to 229 s each on 8 vCPUs (Intel Xeon).", "r²SCAN+rVV10 single points in our DFT code, with a search for lower electronic states and Bader charges (96 atoms): 609 s on 16 vCPUs (AMD EPYC).", "the phases, bands and saddle relaxed again in r²SCAN, in our DFT code, with steps from PET-MAD (96 atoms): 2,357 s on 8 vCPUs (AMD EPYC).", "tighter r²SCAN relaxations of the phases in our DFT code (96 atoms): 360 s on 8 vCPUs (Intel Xeon).", "r²SCAN single points in our DFT code, with a search for lower electronic states (96 atoms): 253 s on 16 vCPUs (AMD EPYC).", "the phases, bands and saddle relaxed again in PBEsol, in our DFT code, with steps from PET-MAD (96 atoms): 1,034 s on 8 vCPUs (AMD EPYC).", "tighter PBEsol relaxations of the phases in our DFT code (96 atoms): 304 s on 8 vCPUs (Intel Xeon).", "PBEsol single points in our DFT code, with a search for lower electronic states (96 atoms): 88 s on 16 vCPUs (AMD EPYC).", "the phases, bands and saddle relaxed again in LDA, in our DFT code, with steps from PET-MAD (96 atoms): 2,037 s on 8 vCPUs (AMD EPYC).", "tighter LDA relaxations of the phases in our DFT code (96 atoms): 241 s on 8 vCPUs (Intel Xeon).", "LDA single points in our DFT code, with a search for lower electronic states (96 atoms): 58 s on 16 vCPUs (AMD EPYC).", "HSE06 single points in our DFT code, with a search for lower electronic states (96 atoms): 82 s on one H200.", "r²SCAN+rVV10 single points in our DFT code, with a search for lower electronic states, 2 runs (96 atoms): 159 to 162 s each on 8 vCPUs (AMD EPYC).", "r²SCAN+rVV10 single points in our DFT code, with a search for lower electronic states (96 atoms): 158 s on 16 vCPUs (AMD EPYC).", "HSE06 single points in our DFT code, with a search for lower electronic states (96 atoms): 86 s on one H100."]}